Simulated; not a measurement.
{"formula": "Li5Cu(PO4)(P2O7)", "space_group": "P-1", "property": "Bader charges", "method": {"name": "r²SCAN+U (U = 3 eV on Cu), with Bader's analysis of the density", "program": "our DFT code", "known_error": "In our tests on over 100 crystals, our DFT code's and VASP's mean charges of an element differed by 0.01 e in the median, and by about 0.3 e at most, in perchlorates, where our DFT code's match a calculation with all the electrons."}, "notes": ["Sites are numbered by element in the order of the structure's list, and are given only where an element's atoms differ by 0.05 e or more.", "A Bader charge is not an oxidation state: in a salt it's usually smaller, and in an alloy it also counts how the atoms share the space.", "Our own script averages the atoms' charges, and gives any maximum of the density on a bond between two like atoms of a non-metal or metalloid to those atoms.", "The remaining notes are on the crystal's structure and ground state.", "In our tests on ten oxides and oxychlorides of divalent Cu, the gap in r²SCAN with a U missed measured ones by 0.4 eV on average, and was from 1.0 too narrow to 0.4 too wide.", "r²SCAN+U can choose the wrong magnetic order, or give one to a crystal that really has none."], "caution": "The crystal's structure or ground state is in some doubt; see the notes after the results.", "structure": {"cell": {"a": 5.656, "b": 7.842, "c": 10.257, "alpha": 99.46, "beta": 99.37, "gamma": 92.75}, "sites": [["Li", "2i", 0.0231, 0.0169, 0.6355], ["Li", "2i", 0.0685, 0.5439, 0.7612], ["Li", "2i", 0.2544, 0.7156, 0.5789], ["Li", "2i", 0.3316, 0.3165, 0.0489], ["Li", "2i", 0.3958, 0.5467, 0.3177], ["Cu", "1a", 0, 0, 0], ["Cu", "1f", 0.5, 0, 0.5], ["P", "2i", 0.2369, 0.6721, 0.0597], ["P", "2i", 0.2393, 0.3282, 0.5071], ["P", "2i", 0.4419, -0.0008, 0.2148], ["O", "2i", 0.0147, 0.7774, 0.0531], ["O", "2i", 0.0421, 0.1919, 0.5184], ["O", "2i", 0.1895, 0.3861, 0.3715], ["O", "2i", 0.2124, 0.5336, 0.1449], ["O", "2i", 0.2701, 0.4838, 0.6237], ["O", "2i", 0.2931, 0.9799, 0.3241], ["O", "2i", 0.3092, 0.0925, 0.1084], ["O", "2i", 0.3097, 0.6069, 0.9266], ["O", "2i", 0.3062, 0.9246, 0.727], ["O", "2i", 0.4659, 0.8049, 0.1392], ["O", "2i", 0.4917, 0.249, 0.5273]], "relaxed_in": "r²SCAN+U (U = 3 eV on Cu)", "starting_structure": "a calculated one from the Alexandria database"}, "values": {"mean_charges_e": {"Li": 0.91, "Cu": 1.25, "P": 3.87, "O": -1.58}, "charges_of_unlike_sites_e": {"O1": -1.51, "O2": -1.63, "O3": -1.62, "O4": -1.62, "O5": -1.63, "O6": -1.52, "O7": -1.51, "O8": -1.61, "O9": -1.6, "O10": -1.62, "O11": -1.53}, "mean_basin_volumes_Å3": {"Li": 3.3, "Cu": 11.6, "P": 2.8, "O": 16.7}}, "ground_state": {"method": "r²SCAN+U", "program": "our DFT code", "energy_above_hull_meV_per_atom": 35, "magnetic_order": "ferromagnetic", "kind_of_order_is_decided_in_this_method": false}, "notes_on_the_results": {"notes": ["The remaining notes are on the crystal's structure and ground state.", "The magnetic order is undecided, since the lowest states are too close to rank with confidence."]}, "run_times": {"this_property": ["Our DFT code, r²SCAN+U single point with Bader charges (40 atoms, 96 k-points, spin-polarised): 2.9 min on 16 vCPUs (Intel Xeon)."]}}